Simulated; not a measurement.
{"formula": "Ti2AlC", "space_group": "R3m", "property": "phonon spectrum", "method": {"name": "harmonic phonons by finite displacements in r²SCAN", "program": "The DFT code for the forces and phonopy 4.13 for the interpolation, with our own scripts for the force constants and sums", "known_error": "In our tests on crystals that r²SCAN makes metals without moments, the entropy at 298 K was typically 2% from the measured one and at worst 13% too low (13 crystals), the highest optical frequency at Γ, without any longitudinal shift, typically 4% and at worst 14% (14), and the zone's boundary wasn't tested."}, "notes": ["The force constants are from frozen waves at 8 distinct wavevectors, on a superlattice that is at least 12 Å across.", "The electrons are smeared by 0.15 eV, which weakens any anomaly that comes from the Fermi surface.", "The sums over the modes are given whether or not the crystal survives to each temperature, and leave out anharmonicity, thermal expansion and the electrons' part.", "The k-points can move a metal's low modes far: in our tests a denser mesh raised one by half in one metal, and made a large imaginary one real in another.", "An instability that the Fermi surface causes between the calculated wavevectors could be missed, as could a weak one to a uniform strain.", "The Debye temperature is that of a Debye spectrum with the same mean frequency, and can lie far from the usual one, which rests on the sound waves.", "The dispersion's lines are in the reciprocal axes of the conventional cell, and run from Γ up to the wave that doubles the primitive cell. A point with * is interpolated, which is least sure for the lowest branches, and can make a real mode imaginary.", "Wavevectors q are in the reciprocal axes of the conventional cell."], "caution": "The crystal's structure or ground state is in some doubt; see the notes after the results.", "values": {"has_imaginary_modes": false, "highest_frequency_cm-1": 687, "optical_frequencies_at_gamma_cm-1": [170, 170, 270, 270, 319, 369, 597, 653, 653], "frequencies_at_zone_boundary_cm-1": {"q = (0, 0, 3/2)": [96, 96, 143, 143, 151, 256, 270, 270, 399, 601, 653, 653], "q = (0, 1/2, 1)": [145, 208, 238, 272, 273, 274, 292, 336, 361, 574, 655, 686], "q = (1/2, 0, 1/2)": [150, 199, 243, 267, 271, 276, 307, 322, 363, 574, 656, 687]}, "dispersion_cm-1": {"(ζ, 0, 0)": {"ζ = 0": [0, 0, 0, 170, 170, 270, 270, 319, 369, 597, 653, 653], "ζ = 3/8*": [146, 204, 221, 247, 265, 279, 290, 334, 360, 582, 657, 676], "ζ = 3/4": [142, 149, 191, 218, 229, 279, 295, 306, 375, 592, 657, 657], "ζ = 9/8*": [110, 111, 160, 162, 177, 272, 272, 291, 388, 599, 652, 655], "ζ = 3/2": [145, 208, 238, 272, 273, 274, 292, 336, 361, 574, 655, 686]}, "(ζ, ζ, 0)": {"ζ = 0": [0, 0, 0, 170, 170, 270, 270, 319, 369, 597, 653, 653], "ζ = 1/6*": [156, 177, 188, 224, 261, 268, 287, 335, 357, 591, 659, 662], "ζ = 1/4": [173, 209, 239, 264, 265, 280, 311, 340, 355, 578, 670, 677], "ζ = 1/3*": [175, 218, 252, 268, 280, 299, 318, 328, 358, 574, 679, 680], "ζ = 1/2": [145, 208, 238, 272, 273, 274, 292, 336, 361, 574, 655, 686]}, "(0, 0, ζ)": {"ζ = 0": [0, 0, 0, 170, 170, 270, 270, 319, 369, 597, 653, 653], "ζ = 3/8*": [31, 31, 51, 167, 167, 270, 270, 309, 375, 598, 653, 653], "ζ = 3/4*": [61, 61, 97, 160, 160, 270, 270, 288, 387, 599, 653, 653], "ζ = 9/8*": [85, 85, 134, 150, 150, 267, 270, 270, 396, 600, 653, 653], "ζ = 3/2": [96, 96, 143, 143, 151, 256, 270, 270, 399, 601, 653, 653]}}, "density_of_states": {"bin_width_cm-1": 40, "percent_of_modes": [0, 0, 1, 8, 8, 10, 19, 13, 10, 5, 0, 0, 0, 0, 8, 0, 14, 3]}, "mean_frequency_cm-1": 351, "mean_frequency_by_element_cm-1": {"Ti": 288, "Al": 220, "C": 608}, "debye_temperature_of_the_mean_frequency_K": 673, "widest_gap_cm-1": 175, "branch_groups": [{"branches": 8, "range_cm-1": [0, 342], "kinetic_energy_percent": {"Ti": 61, "Al": 36}}, {"branches": 1, "range_cm-1": [355, 399], "kinetic_energy_percent": {"Ti": 92}}, {"branches": 1, "range_cm-1": [574, 601], "kinetic_energy_percent": {"C": 90}}, {"branches": 2, "range_cm-1": [651, 687], "kinetic_energy_percent": {"C": 93}}], "zero_point_energy_meV_per_atom": 65.2, "vibrational_free_energy_meV_per_atom": {"50 K": 65, "100 K": 64, "200 K": 57, "298 K": 42, "600 K": -41, "1000 K": -206}, "vibrational_entropy_J_per_K_mol_atoms": {"50 K": 0.4, "100 K": 3.2, "200 K": 11.1, "298 K": 18.1, "600 K": 33.3, "1000 K": 45.5}, "isochoric_heat_capacity_J_per_K_mol_atoms": {"50 K": 1.5, "100 K": 7.3, "200 K": 15.5, "298 K": 19.4, "600 K": 23.2, "1000 K": 24.3}, "isochoric_specific_heat_at_298_K_J_per_g_K": 0.576, "mean_on_site_force_constant_N_per_m": {"Ti": 258, "Al": 84, "C": 271}, "rms_displacement_along_one_axis_at_298_K_Å": {"Ti": 0.055, "Al": 0.088, "C": 0.062}, "rms_displacement_along_one_axis_at_0_K_Å": {"Ti": 0.037, "Al": 0.056, "C": 0.051}, "rms_displacement_by_axis_at_298_K_Å": {"Ti": {"c": 0.055, "perpendicular to c": 0.055}, "Al": {"c": 0.066, "perpendicular to c": 0.097}, "C": {"c": 0.068, "perpendicular to c": 0.059}}}, "measured": ["Measured on Ti2AlC (P63/mmc): Debye temperature 732 K (polycrystal, from elastic constants, ultrasonic speeds of sound).", "Measured on Ti2AlC (P63/mmc): Debye temperature 619 K (polycrystal, calorimetric, low-temperature heat capacity).", "Measured on Ti2AlC (211 MAX phase, P63/mmc): Debye temperature 732 K (from elastic constants).", "Measured on Ti2AlC (P63/mmc): heat capacity 78 J/(mol K), or 19.5 J/(K·mol of atoms) (ceramic, 298 K).", "Measured on Ti2AlC (P63/mmc): heat capacity 78 J/(mol K) (ceramic, 298 K)."], "structure": {"cell": {"a": 3.049, "c": 20.66}, "sites": [["Ti", "3a", 0, 0, 0], ["Ti", "3a", 0, 0, 0.2224], ["Al", "3a", 0, 0, 0.4446], ["C", "3a", 0, 0, 0.6119]], "relaxed_in": "r²SCAN", "starting_structure": "a calculated one from the Alexandria database"}, "ground_state": {"method": "r²SCAN", "program": "dft", "energy_above_hull_meV_per_atom": 27, "magnetic_order": "none"}, "notes_on_the_results": {"notes": ["The zone's boundary is listed only where a wave doubles the cell. The softest mode there has 88% of its kinetic energy on Ti and 11% on C, and moves the atoms mostly perpendicular to c.", "The remaining notes are on the crystal's structure and ground state.", "The crystal lies 27 meV per atom above another structure of this formula, one from the Materials Project in space group P6_3/mmc."]}, "run_times": {"this_property": ["r²SCAN single point (4 atoms, 3,136 k-points): 16 s on 4 vCPUs (AMD EPYC).", "r²SCAN single point, 56 runs: from 12 s (4 atoms, 3,136 k-points) to 86 s (16 atoms, 784 k-points) on 16 vCPUs (AMD EPYC), summing to 44 min.", "phonopy, phonon spectrum and thermal properties from given force constants (4 atoms): 2 s on 4 vCPUs (AMD EPYC).", "phonopy, phonon density of states from given force constants (4 atoms): 2 s on 4 vCPUs (AMD EPYC).", "phonopy, phonon dispersion from given force constants (4 atoms): 2 s on 4 vCPUs (AMD EPYC).", "Together these used 12 vCPU-hours."]}}